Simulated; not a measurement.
{"formula": "Rh2VSn", "space_group": "I4/mmm", "property": "magnetic ground state among collinear orders", "method": {"name": "r²SCAN", "program": "dft", "known_error": "On metals of V to Ni other than oxides and halides in our tests, it told rightly whether a magnet has a net moment or is an antiferromagnet in 82 of 96, made strong magnets' net moments 14% too large on average, and gave moments to 13 of 22 that have no magnetic order."}, "notes": ["The moments are spins alone, and a site's is that within a sphere whose radius is about 0.4 of its atom's shortest bond.", "The values with spin–orbit coupling rest on a further run, with no atom moved and the spins started along c. All the others leave it out.", "r²SCAN can give a metal moments that are too large, or that the real one lacks, and can choose the wrong order."], "caution": "Some of these results are doubtful; see the notes after them.", "structure": {"cell": {"a": 4.121, "c": 7.176}, "sites": [["Rh", "4d", 0, 0.5, 0.25], ["V", "2a", 0, 0, 0], ["Sn", "2b", 0, 0, 0.5]], "relaxed_in": "r²SCAN", "starting_structure": "a measured one from the Crystallography Open Database"}, "values": {"magnetic_order": "antiferromagnetic", "kind_of_order_is_decided_in_this_method": true, "net_moment_μB_per_formula_unit": 0.0, "site_moments_μB": {"V": [1.8, -1.8]}, "with_spin_orbit": {"sizes_of_spin_moments_μB": {"V": 1.8}}, "without_it_on_the_same_k_points": {"sizes_of_spin_moments_μB": {"V": 1.8}}, "list_of_orders": [{"order": "the ground state's order (spins opposed in all of the V–V pairs at 4.10 Å, half at 4.63 Å and all at 7.22 Å)", "energy_meV_per_magnetic_atom": -8.5}, {"order": "parallel spins", "energy_meV_per_magnetic_atom": 0}, {"order": "spins opposed in none of the V–V pairs at 4.10 Å, all at 4.63 Å and none at 7.22 Å", "energy_meV_per_magnetic_atom": 2.8}, {"order": "spins opposed in half of the V–V pairs at 4.10 Å, half at 4.63 Å and none at 7.22 Å", "energy_meV_per_magnetic_atom": 5.1}]}, "ground_state": {"method": "r²SCAN", "program": "dft", "energy_above_hull_meV_per_atom": 0}, "notes_on_the_results": {"notes": ["By their coarse meshes of k-points, the list's energies can be several meV off.", "Learned potentials relaxed some other structures of this formula and put them higher, and DFT didn't calculate them, so one may still be lower.", "Spins are opposed in all of the V–V pairs at 4.12 Å and in half at 4.62 Å. The spins form (111) layers 1.3 Å apart, two up and two down.", "This is the lowest state found from seven collinear starts. The list's distances and energies, per V, are from rougher runs with fewer k-points, on the structure relaxed from parallel spins. With the two compared states relaxed and with the full k-points, this state lies 7.0 meV per V below parallel spins. The list leaves out further states, from +5.9 up."]}}